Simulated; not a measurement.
{"formula": "SnH6C2OSF2", "space_group": "P-1", "property": "band gap", "method": {"name": "HSE06, without phonons or spin–orbit coupling, but for the values that name the coupling", "program": "dft", "known_error": "In our tests on crystals of molecules or rare-gas atoms, HSE06's gap was 2 to 4.6 eV narrower than our G₀W₀'s and 3.8 narrower than one measured band gap, though 0.3 above one edge of absorption."}, "notes": ["HSE06's band edges were sought on its k-mesh, at points where the ground state's bands lie at or near their edges, and where its own levels pointed to a narrower gap. So a place that symmetry doesn't fix is usually taken from those bands, and is only rough.", "The change that spin–orbit coupling makes to the gap is from HSE06 made self-consistent with it.", "Coordinates of k are in the reciprocal axes of the conventional cell."], "values": {"band_gap_eV": 5.09, "gap_type": "indirect", "valence_top_at": "zone-boundary point k = (0, 0.5, 0)", "conduction_bottom_at": "near k = (0.51, −0.01, 0.34)", "least_direct_gap_eV": 5.49, "least_direct_gap_at": "near k = (0.01, 0.37, 0.07)", "band_gap_with_spin_orbit_eV": 5.07, "least_direct_gap_with_spin_orbit_eV": 5.46}, "structure": {"cell": {"a": 5.536, "b": 7.683, "c": 7.774, "alpha": 72.17, "beta": 72.99, "gamma": 74.97}, "sites": [["Sn", "2i", 0.1839, 0.4551, 0.1678], ["H", "2i", 0.1396, 0.7804, 0.4736], ["H", "2i", 0.1827, 0.1603, 0.8711], ["H", "2i", 0.2151, 0.9178, 0.8887], ["H", "2i", 0.2178, 0.0814, 0.6664], ["H", "2i", 0.44, 0.6581, 0.3651], ["H", "2i", 0.4288, 0.7789, 0.5347], ["C", "2i", 0.2675, 0.0489, 0.8], ["C", "2i", 0.3458, 0.7771, 0.4243], ["O", "2i", 0.2834, 0.142, 0.3364], ["S", "2i", 0.3914, 0.9815, 0.2398], ["F", "2i", 0.0672, 0.6579, 0.9136], ["F", "2i", 0.4604, 0.3488, 0.9678]], "relaxed_in": "r²SCAN+rVV10", "starting_structure": "a measured one from the Crystallography Open Database"}, "ground_state": {"method": "r²SCAN+rVV10", "program": "dft", "energy_above_hull_meV_per_atom": 150, "band_gap_eV": 4.33, "band_gap_with_spin_orbit_eV": 4.31, "magnetic_order": "none"}, "run_times": {"this_property": ["HSE06 single point with band energies, 2 runs (26 atoms): 14 s (12 k-points, bands at 2 k-points) and 19 s (18 k-points, bands at 9 k-points) on 16 vCPUs (AMD EPYC).", "HSE06+SOC single point with band energies (26 atoms, 12 k-points, bands at 2 k-points): 61 s on 16 vCPUs (AMD EPYC).", "Together these used 25 vCPU-minutes."]}}